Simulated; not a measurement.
{"series": "Core levels after a step on Si(100)-(2×1), with one H on each dimer atom: VOL₃ binds at Si–H and loses L as HL", "what_changes": "the ligand L", "about": "These values are gathered from the members' own records, and the series may have further members that aren't given here. A pair of members is compared in the methods that have both. The methods disagree on it if two put it in opposite orders, each by more than any stated margin, and it's otherwise too close to tell if one is within that margin. Signs are counted likewise. A percentage is null where the mean size is within the margin. Agreement between methods doesn't show that they're right.", "quantities": [{"quantity": "V 2p3/2 binding energy from the clean face's vacuum level, in eV", "methods_and_checks": ["Plane-wave PAW DFT in VASP 6.6.1, as the difference of total energies with and without a core hole, corrected on a surface for the hole's periodic images. Each functional takes the same structure, which r²SCAN+rVV10 in our DFT code relaxed, mostly from a learned potential's proposal. Each element's binding energies are tied to one measured line, so the functionals' agreement on their size shows little, and it's their changes between members that test them. The runs have a frozen core, and on our test molecules r²SCAN's 2p shifts of Al, Si, P and S were on average 6 to 7% larger than all-electron PySCF's, by up to 0.6 eV, and some metals' were off by as large a share or more. A small shift whose initial- and final-state parts nearly cancel can be off by a larger one. A member with unlike atoms of an element gives the sort that its note names. Unless the quantity names an element, that atom can be of another element from one member to the next, as the one that binds comes first. Outside metals each face has its own zero, its vacuum level, so a change of binding energy between faces includes that of their potentials, and spectra wouldn't show it as it stands. Members can differ in their site and coverage, and their own records have the known errors."], "members": [{"member": "Cl", "note": "2p3/2 of V in Cl2OV, bonded to O and 2 Cl, and to Si of the surface; its own record has a doubt; its sort is unchecked against measurements. Its energy was slow to settle, probably as electrons drifted into a level that the hole pulls down, so every functional's value may include some or all of that transfer.", "HSE06": 519.73, "PBEsol": 519.43}, {"member": "OiPr", "note": "2p3/2 of V in C6H14O3V, bonded to 3 O, and to Si of the surface; its own record has a doubt; its sort is unchecked against measurements. Its energy was slow to settle, probably as electrons drifted into a level that the hole pulls down, so every functional's value may include some or all of that transfer.", "r²SCAN": 520.23, "HSE06": 520.11, "PBEsol": 519.87}]}, {"quantity": "O 1s binding energy from the clean face's vacuum level, in eV", "methods_and_checks": ["Plane-wave PAW DFT in VASP 6.6.1, as the difference of total energies with and without a core hole, corrected on a surface for the hole's periodic images. Each functional takes the same structure, which r²SCAN+rVV10 in our DFT code relaxed, mostly from a learned potential's proposal. Each element's binding energies are tied to one measured line, so the functionals' agreement on their size shows little, and it's their changes between members that test them. The runs have a frozen core, and on our test molecules r²SCAN's 2p shifts of Al, Si, P and S were on average 6 to 7% larger than all-electron PySCF's, by up to 0.6 eV, and some metals' were off by as large a share or more. A small shift whose initial- and final-state parts nearly cancel can be off by a larger one. A member with unlike atoms of an element gives the sort that its note names. Unless the quantity names an element, that atom can be of another element from one member to the next, as the one that binds comes first. Outside metals each face has its own zero, its vacuum level, so a change of binding energy between faces includes that of their potentials, and spectra wouldn't show it as it stands. Members can differ in their site and coverage, and their own records have the known errors."], "members": [{"member": "Cl", "note": "1s of O in Cl2OV, bonded to V; its own record has a doubt; its sort is unchecked against measurements. Its energy was slow to settle, probably as electrons drifted into a level that the hole pulls down, so every functional's value may include some or all of that transfer.", "r²SCAN": 535.31, "HSE06": 535.39, "PBEsol": 535.39}, {"member": "OiPr", "note": "1s of O in C6H14O3V, bonded to C and V; its own record has a doubt; its sort is unchecked against measurements. Its energy was slow to settle, probably as electrons drifted into a level that the hole pulls down, so every functional's value may include some or all of that transfer.", "HSE06": 536.14, "PBEsol": 536.3}]}, {"quantity": "shift from the substrate's own line, of a surface atom that the species has changed, in eV", "methods_and_checks": ["Plane-wave PAW DFT in VASP 6.6.1, as the difference of total energies with and without a core hole, corrected on a surface for the hole's periodic images. Each functional takes the same structure, which r²SCAN+rVV10 in our DFT code relaxed, mostly from a learned potential's proposal. Each element's binding energies are tied to one measured line, so the functionals' agreement on their size shows little, and it's their changes between members that test them. The runs have a frozen core, and on our test molecules r²SCAN's 2p shifts of Al, Si, P and S were on average 6 to 7% larger than all-electron PySCF's, by up to 0.6 eV, and some metals' were off by as large a share or more. A small shift whose initial- and final-state parts nearly cancel can be off by a larger one. A member with unlike atoms of an element gives the sort that its note names. Unless the quantity names an element, that atom can be of another element from one member to the next, as the one that binds comes first. Outside metals each face has its own zero, its vacuum level, so a change of binding energy between faces includes that of their potentials, and spectra wouldn't show it as it stands. Members can differ in their site and coverage, and their own records have the known errors."], "members": [{"member": "Cl", "note": "2p3/2 of surface Si bonded to 3 Si, and to V of the species; its sort is unchecked against measurements", "r²SCAN": 0.02, "HSE06": 0.15, "PBEsol": 0.0}, {"member": "OiPr", "note": "2p3/2 of surface Si bonded to 3 Si, and to V of the species; its sort is unchecked against measurements", "r²SCAN": -0.16, "HSE06": -0.09, "PBEsol": -0.15}], "agreement": {"margin": 0.1, "all methods": {"on_each_member's_sign": {"agree": 0, "disagree": 0, "too_close_to_tell": 2}, "on_each_pair's_order": {"agree": 1, "disagree": 0}}, "HSE06 against r²SCAN": {"on_each_member's_sign": {"agree": 0, "disagree": 0, "too_close_to_tell": 2}, "on_each_pair's_order": {"agree": 1, "disagree": 0}, "mean_difference": 0.1, "mean_absolute_difference_as_percent_of_the_mean_size": null, "mean_absolute_difference_in_changes_between_members_as_percent_of_their_mean_size": 33.3}, "PBEsol against r²SCAN": {"on_each_member's_sign": {"agree": 1, "disagree": 0, "too_close_to_tell": 1}, "on_each_pair's_order": {"agree": 1, "disagree": 0}, "mean_difference": -0.005, "mean_absolute_difference_as_percent_of_the_mean_size": null, "mean_absolute_difference_in_changes_between_members_as_percent_of_their_mean_size": 16.7}}}]}